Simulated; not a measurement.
{"formula": "Sc2RhAl3", "space_group": "P6_3/mmc", "property": "optical response and colour of a metal", "method": {"name": "r²SCAN", "program": "dft", "known_error": "In our tests on 21 metals, its reflectance near 633 nm missed the measured one by 4 percentage points in the median, but by 19 to 28 in copper, TiN and AuAl₂, and in an earlier test by 38 in VN."}, "notes": ["The spectrum is that of independent particles, without local fields or spin–orbit coupling. The free electrons' damping isn't calculated, but taken as 0.1 eV. The transitions between bands are smeared by 0.1 eV, and their lifetimes, which would smooth peaks and dips, are left out.", "A reflectance is a flat surface's at normal incidence, and the colour is that of its mirror reflection in daylight. They and ε are means over polarisations. The film is free-standing and has that mean ε, and the sunlight is AM1.5G. The sphere is far smaller than the wavelength, and a value for a range is a mean over photon energy.", "These are the figures of the magnetic order that is given, and can change much with that order. The plasma energy and colour can be far off if the moments are false.", "The lowest plasmon is taken as the first energy at which ε₁ rises through zero with an ε₂ under 2, or under 5 if that zero is sharp. The strongest peak of energy loss can lie far higher. Over 8 eV ε₁ often grazes zero, so the plasmon can be many eV wide, and another zero could have counted. Its energy hasn't been tested against measurement."], "caution": "The crystal's structure or ground state is in some doubt; see the notes after the results.", "values": {"unscreened_plasma_energy_of_free_electrons_eV": 2.19, "least_unscreened_plasma_energy_over_polarisations_eV": 1.64, "polarisation_of_plasmon_and_onset": "along c", "lowest_plasmon_eV": 16.62, "interband_onset_eV": null, "reflectance_percent": {"450 nm": 43, "550 nm": 54, "633 nm": 58, "650 nm": 57}, "permittivity_at_633_nm": {"ε1": -2.5, "ε2": 22}, "interband_ε2": {"0.5 eV": 74, "0.75 eV": 51, "1 eV": 42, "1.25 eV": 29, "1.5 eV": 28, "2 eV": 22, "3 eV": 12, "5 eV": 9.4}, "plasmonic_quality_−ε1/ε2_at_633_nm": 0.11, "colour_CIELAB": {"L*": 79, "a*": 1, "b*": 10, "C*": 10}, "sunlight_absorbed_by_an_opaque_piece_percent": 43, "daylight_through_a_10_nm_film_percent": 27, "width_of_hyperbolic_range_eV": 0.0, "absorption_of_a_small_sphere_in_water_um2_per_um3": {"400 to 700 nm": 17, "700 to 1350 nm": 4.7}, "mean_interband_ε2_from_800_to_2500_nm": 43}, "structure": {"cell": {"a": 5.311, "c": 8.417}, "sites": [["Sc", "4f", "1/3", "2/3", 0.0571], ["Rh", "2a", 0, 0, 0], ["Al", "6h", 0.8338, 0.6676, 0.25]], "relaxed_in": "r²SCAN", "starting_structure": "a calculated one from the Open Quantum Materials Database"}, "ground_state": {"method": "r²SCAN", "program": "dft", "energy_above_hull_meV_per_atom": 0, "magnetic_order": "ferromagnetic"}, "notes_on_the_results": {"notes": ["The free electrons' plasma energy is 2.19 eV (1.6 across c and 3.0 along c). The plasmon is given for light polarised along c, where the crystal conducts best. That polarisation's ε₁ first rises through zero at 0.27 eV, but with an ε₂ of 80 that is too damped to count as a plasmon. The lowest zero that is sharp, or has little loss, is the plasmon at 16.62 eV.", "Up to 8 eV, the mean ε₂ of the transitions between bands has a local peak of 73 at 0.6 eV. For light polarised along c, the ε₂ of the transitions between bands is already over 1 at 0.3 eV, the lowest energy that is looked at, so no onset is given. A clear window, in which it stays under 1 just above the plasmon, is looked for only where the plasmon lies under 5 eV.", "The absorption of a small sphere of it in water has no strong, clear peak between 0.5 and 5 eV, but rises to 54 μm² per μm³ by 5 eV. The sphere's plasmon needs ε₁ near −3.5 and a small ε₂.", "From 0.54 eV to 1.41 eV, ε₁ is negative for one polarisation and positive for another, and that is the widest of several such stretches. But to count as hyperbolic it has to be larger in size than ε₂ in both, and no such range is 0.05 eV wide. Within that stretch it comes nearest at 0.76 eV, where ε is 24 + 52i across c and −23 + 51i along c.", "The remaining notes are on the crystal's structure and ground state.", "DFT often gives a metal weak moments that the real one lacks, so this one's may not be real."]}, "run_times": {"this_property": ["r²SCAN single point with independent-particle optics (12 atoms, 600 k-points, 91 empty bands, k·p interpolation between the k-points, spin-polarised): 10 min on 16 vCPUs (AMD EPYC)."]}}